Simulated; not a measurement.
{"formula": "SrSnO3", "space_group": "I4/mcm", "property": "point defect", "of": {"defect": "interstitial H"}, "method": {"name": "HSE06 supercell at one k-point, with the atoms held where r²SCAN left them after a search in PBEsol, and corrected for its size", "program": "VASP 6.6.1, with our DFT code for the band gap and the permittivities, and pydefect 0.10.1 for the correction", "known_error": "Hydrogen's levels were 0.09 eV from measured ones on average in eight semiconductors, though in wide gaps it came out deep where a shallow state is also seen."}, "notes": ["Charges from +1 to −1 were calculated, in a supercell of 60 atoms whose images lie 9.9 Å apart. There, at one mean-value k-point, away from Γ, VASP relaxed twelve defect structures with PBEsol, and then, with r²SCAN, the best at each charge that the defect held. A relaxation stops, often at its first step in the second functional, once it is predicted to gain under 4 meV more in the first or 8 meV in the second, and that gain is counted. One that runs out of steps may have up to 50 meV left. The size correction (after Kumagai and Oba) uses a static permittivity of 15.2 to 18.8 by axis.", "Only its likeliest places were calculated, so a lower one may have been missed. Only the nearest neighbours are listed, so longer bonds may be left out.", "The remaining notes are on the crystal's structure and ground state.", "A real form can lie above another if it is made at high pressure or temperature. DFT can also misrank two forms, as r²SCAN puts rutile above anatase, and hcp Co above bcc.", "The gap in r²SCAN is typically 20 to 30% too narrow, by our tests."], "caution": "Some of these results are doubtful; see the notes after them.", "values": {"host_band_gap_eV": 3.48, "stable_charges": [1, 0], "transition_levels": [{"charges": "+1/0", "above_valence_band_eV": 3.47, "below_conduction_band_eV": 0.01, "kind": "shallow donor"}]}, "structure": {"cell": {"a": 5.675, "c": 8.225}, "sites": [["Sr", "4b", 0, 0.5, 0.25], ["Sn", "4c", 0, 0, 0], ["O", "4a", 0, 0, 0.25], ["O", "8h", 0.1979, 0.6979, 0]], "relaxed_in": "r²SCAN", "starting_structure": "a calculated one from the Materials Project"}, "ground_state": {"method": "r²SCAN", "program": "our DFT code", "energy_above_hull_meV_per_atom": 7, "magnetic_order": "none"}, "notes_on_the_results": {"notes": ["VASP then ran HSE06 on two of the defect's structures and on the perfect cell, with the atoms held. Those are the states that were stable in r²SCAN or might become so, and the hybrid hasn't tested any other charge. The valence-band top is the perfect cell's highest level, moved by r²SCAN's step from its k-point to the true top, and the gap of 3.5 eV is HSE06's by our DFT code. These values leave out spin–orbit coupling, which hardly changes the ground state's gap.", "As the Fermi level rises through the gap, the defect's charge goes from +1 to 0. (+1/0) is shallow: no deeper state of its electron was found, and a hydrogen-like model with a calculated band mass of 0.31 free-electron masses binds it by roughly 0.014 eV. No negative state was found to be stable in the gap.", "Counting from the valence-band top, the study from r²SCAN's energies, in the same gap, has (+1/0) shallow, about 0.014 eV from the conduction-band bottom by a hydrogen-like model.", "At a charge of +1, it has 1 O at 1.04 Å.", "In HSE06 some of the charge is in a band at a charge of 0, so that state is left out.", "These further numbers aren't settled. A state at a charge of 0 isn't counted, since some of the charge is in a band. If it is counted, then by HSE06's own states, at +1 and 0, (+1/0) lies 0.72 eV inside the conduction band. The energy of so spread an electron depends on the cell. At its one k-point, the perfect crystal's lowest empty level lies 1.02 eV above the conduction-band bottom, and the electron gains up to 0.16 eV by exchange with itself.", "A shallow level's depth isn't the hybrid's own, since the model takes its mass and permittivity from the study in r²SCAN. HSE06 often makes so wide a gap too narrow, by a few tenths of an eV or, in the widest, by over 2 eV, so levels may lie further from one edge or both than is given, and one just inside the true gap may be missed.", "The remaining notes are on the crystal's structure and ground state.", "The crystal lies 7 meV per atom above another structure of this formula, a measured one (COD 9014162) in space group Pnma."]}, "run_times": {"this_property": ["Our DFT code, HSE06 single point with band energies (10 atoms, 75 k-points, bands at 3 k-points): 27 s on 16 vCPUs (AMD EPYC).", "Our DFT code, r²SCAN single point with band energies (10 atoms, 5×5×5 k-mesh, bands at 4 k-points): 6 s on 4 vCPUs (AMD EPYC).", "Our DFT code, r²SCAN DFPT Γ-point phonons, permittivity and Born charges with their ground state (10 atoms, 5×5×5 k-mesh, further k-points of its own for the field's response): 19 s on 16 vCPUs (AMD EPYC).", "pydefect, finite-size charge corrections, 13 runs: 2 to 3 s each on 4 vCPUs, summing to 33 s.", "Its runs, timed or not, include those on the perfect crystal, and the semilocal search for the defect's structures."]}}